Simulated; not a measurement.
{"formula": "Th3PN3", "space_group": "R-3", "property": "orbital make-up of the electronic states", "method": {"name": "r²SCAN, with Löwdin's projections of the states", "program": "our DFT code", "known_error": "In our tests on 61 crystals, our DFT code and VASP agreed within 0.05 eV on a centre and 1 point on a share nine times in ten, but another choice of orbitals often changes a share by 10 to 60% of itself, and typically moves a centre by 0.1 eV, or by 0.3 for an early metal's d and 0.7 for a metal's p."}, "notes": ["Our DFT code projects the states on free atoms' orbitals, made orthogonal by Löwdin's method, and our own script averages over energy, so counts and shares are approximate.", "A shell's centre is the mean energy of the middle 80% of its filled states, over all its element's atoms, and its marks are the means around their 10% and 90% points. Its count includes its share of the bonds, so a formally empty shell has one too.", "What a shell has below the lowest energy that is counted, as in the 2s bands of N, O and F, is left out, so its count can be short.", "Energies are from the valence-band top, and states are counted down to −12 eV. A shell may have gaps between its marks, so its centre is a mean and needn't be a level. Weight in a distant band can pull a mark far out, and the centre too.", "The shares of the highest filled and the lowest empty state are means over any states that are degenerate with them. Those within 0.3 eV can differ, since a flatter band nearby can outweigh that state.", "In reality the 5f states of Th are much changed by spin–orbit coupling and by correlation, which are left out, so their figures are only a rough guide.", "The rest of the states lies in shells that aren't named, such as most elements' outer s, or in no orbital, as between the atoms. At the lowest empty state it is so large that the named shells are a poor description. Most metals' empty p shells aren't projected on, so their neighbours' counts and shares take in part of that weight.", "The d shell of Th is wide enough to take in part of the neighbours' states, so its weight in the filled states can be too high.", "The f shell of Th is empty in the free atom, so its count is mixed in from other states, and its weight in the filled states depends much on the projection.", "r²SCAN puts the empty f levels of Th too low, so their share of the lowest empty states can be too high.", "These states are calculated without spin–orbit coupling, which would split Th 5f and Th 6d."], "values": {"filled_shells": {"Th 6d": {"electrons_per_atom": 2.0, "centre_eV": -2.76, "lower_mark_eV": -8.4, "upper_mark_eV": -0.9}, "Th 5f": {"electrons_per_atom": 0.6, "centre_eV": -1.5, "lower_mark_eV": -4.3, "upper_mark_eV": -0.2}, "P 3p": {"electrons_per_atom": 3.9, "centre_eV": -0.96, "lower_mark_eV": -2.8, "upper_mark_eV": -0.2}, "N 2p": {"electrons_per_atom": 3.8, "centre_eV": -2.15, "lower_mark_eV": -3.2, "upper_mark_eV": -0.7}}, "shares_within_0.3_eV_of_the_valence_band_top_percent": {"P 3p": 48, "N 2p": 25, "Th 5f": 13, "Th 6d": 9, "the rest": 5}, "shares_within_0.3_eV_of_the_conduction_band_bottom_percent": {"Th 6d": 51, "Th 5f": 9, "N 2p": 5, "P 3p": 1, "the rest": 33}, "shares_of_the_highest_filled_state_percent": {"P 3p": 52, "N 2p": 24, "Th 5f": 16, "Th 6d": 4, "the rest": 5}, "shares_of_the_lowest_empty_state_percent": {"Th 6d": 50, "Th 5f": 8, "N 2p": 2, "the rest": 40}}, "structure": {"cell": {"a": 6.986, "c": 21.035}, "sites": [["Th", "18f", 0.0036, 0.3545, 0.4028], ["P", "6c", 0, 0, 0.1668], ["N", "18f", 0.0087, 0.3213, 0.6231]], "relaxed_in": "r²SCAN", "starting_structure": "a calculated one from the Alexandria database"}, "ground_state": {"method": "r²SCAN", "program": "our DFT code", "energy_above_hull_meV_per_atom": 22, "magnetic_order": "none"}, "notes_on_the_results": {"notes": ["The remaining notes are on the crystal's structure and ground state.", "At its size, the gap in r²SCAN is typically 20 to 40% too narrow, by our tests, and can be under half the real one."]}, "run_times": {"this_property": ["Our DFT code, r²SCAN single point with density of states (14 atoms, 5×5×5 k-mesh, 10×10×10 k-mesh for the density of states): 53 s on 16 vCPUs (Intel Xeon)."]}}